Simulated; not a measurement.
{"series": "Crystals of M2(C6H15OSi)4H2 (C6H15OSi is CC(C)(C)[Si](C)(C)[O-])", "what_changes": "the metal M, or the crystal's form", "about": "These values are gathered from the members' own records, and the series may have further members that aren't given here. A pair of members is compared in the methods that have both. The methods disagree on it if two put it in opposite orders, each by more than any stated margin, and it's otherwise too close to tell if one is within that margin. Signs are counted likewise. A percentage is null where the mean size is within the margin. Agreement between methods doesn't show that they're right.", "quantities": [{"quantity": "the static energy of sublimation, in kJ/mol", "methods_and_checks": ["Plane-wave PAW DFT in VASP 6.6.1, at 520 eV, without spin–orbit coupling. rev-vdW-DF2 relaxed the crystal, with its cell and in its starting symmetry unless a mode at Γ proved clearly unstable, and the free molecule. r²SCAN-D4, r²SCAN+rVV10 and, in all but the dearest crystals, PBE0-D4 are single points on those structures. The compound is taken to stay this crystal and to evaporate whole: melting, other crystal forms, the loss of a ligand and decomposition weren't calculated, so a value doesn't show that it can be sublimed. In a check against measurements, rev-vdW-DF2 met our marks for enthalpies and temperatures, but missed our mark for changes between like compounds. They're mostly halides, carbonyls, cyclopentadienyls and β-diketonates, with no amide or alkoxide. Some vibrations, single points and gases' shapes were redone after its first scores. On 69 measured crystals the enthalpy's mean error was 13% in rev-vdW-DF2, 13% in r²SCAN-D4, 19% in r²SCAN+rVV10 and 11% in PBE0-D4, with biases of +8%, +3%, +17% and +3%. Part of that is the measurements', as two of one compound differ by 13% on average, in the 39 that have several. In rev-vdW-DF2 the change between 92 like pairs was off by 14 kJ/mol (81% of its mean size), with the right sign in 40 of the 53 changes of 10 kJ/mol or more. On 29, the kelvins at which a measured pressure is reached were off by 8%, 12%, 8% and 12%, in that order of methods, and the pressures by a mean 1.0, 1.6, 1.0 and 1.7 powers of ten. For the 16 metal-organics, hypothetical packings included, log10 of the calculated pressure over the measured one averaged +1.2, +1.9, +0.1 and +2.4, and 9 M(acac)3's entropies of sublimation were 12 to 20% too high, which r²SCAN+rVV10's high enthalpies offset. Hypothetical packings were off by 24% in 25 enthalpies and 15% in 6 temperatures, in rev-vdW-DF2. The worst temperature, ZrBr4's, was off by -44%."], "members": [{"member": "Al2(C6H15OSi)4H2 in Pbcn, COD 4074757", "rev-vdW-DF2": 160.9, "r²SCAN-D4": 137.2, "r²SCAN+rVV10": 158.3, "PBE0-D4": 132.7}, {"member": "Ga2(C6H15OSi)4H2 in Pbcn, hypothetical, packed as its analogue in COD 4074757", "rev-vdW-DF2": 158.8, "r²SCAN-D4": 138.3, "r²SCAN+rVV10": 157.9, "PBE0-D4": 135.5}], "agreement": {"margin": 2.0, "all methods": {"on_each_member's_sign": {"agree": 2, "disagree": 0}, "on_each_pair's_order": {"agree": 0, "disagree": 1}}, "r²SCAN-D4 against rev-vdW-DF2": {"on_each_member's_sign": {"agree": 2, "disagree": 0}, "on_each_pair's_order": {"agree": 0, "disagree": 0, "too_close_to_tell": 1}, "mean_difference": -22.1, "mean_absolute_difference_as_percent_of_the_mean_size": 13.8, "mean_absolute_difference_in_changes_between_members_as_percent_of_their_mean_size": 152.4}, "r²SCAN+rVV10 against rev-vdW-DF2": {"on_each_member's_sign": {"agree": 2, "disagree": 0}, "on_each_pair's_order": {"agree": 0, "disagree": 0, "too_close_to_tell": 1}, "mean_difference": -1.75, "mean_absolute_difference_as_percent_of_the_mean_size": 1.1, "mean_absolute_difference_in_changes_between_members_as_percent_of_their_mean_size": 81.0}, "PBE0-D4 against rev-vdW-DF2": {"on_each_member's_sign": {"agree": 2, "disagree": 0}, "on_each_pair's_order": {"agree": 0, "disagree": 1}, "mean_difference": -25.8, "mean_absolute_difference_as_percent_of_the_mean_size": 16.1, "mean_absolute_difference_in_changes_between_members_as_percent_of_their_mean_size": 233.3}}}]}